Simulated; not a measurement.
{"formula": "PdAuS2", "space_group": "R-3m", "property": "Bader charges", "method": {"name": "r²SCAN, with Bader's analysis of the density", "program": "our DFT code", "known_error": "In our tests on over 100 crystals, our DFT code's and VASP's mean charges of an element differed by 0.01 e in the median, and by about 0.3 e at most, in perchlorates, where our DFT code's match a calculation with all the electrons."}, "notes": ["A Bader charge is not an oxidation state: in a salt it's usually smaller, and in an alloy it also counts how the atoms share the space.", "Our own script averages the atoms' charges, and gives any maximum of the density on a bond between two like atoms of a non-metal or metalloid to those atoms.", "Electrons between the atoms, as in an electride, count as an atom's unless the density has a maximum there.", "The values leave out spin–orbit coupling."], "caution": "The crystal's structure or ground state is in some doubt; see the notes after the results.", "values": {"mean_charges_e": {"Pd": 0.55, "Au": 0.15, "S": -0.35}, "mean_basin_volumes_Å3": {"Pd": 14.7, "Au": 27.0, "S": 19.4}}, "structure": {"cell": {"a": 3.63, "c": 21.135}, "sites": [["Pd", "3a", 0, 0, 0], ["Au", "3b", 0, 0, 0.5], ["S", "6c", 0, 0, 0.392]], "relaxed_in": "r²SCAN", "starting_structure": "a calculated one from the Alexandria database"}, "ground_state": {"method": "r²SCAN", "program": "our DFT code", "energy_above_hull_meV_per_atom": 93, "magnetic_order": "antiferromagnetic", "kind_of_order_is_decided_in_this_method": false}, "notes_on_the_results": {"notes": ["The remaining notes are on the crystal's structure and ground state.", "The magnetic order is undecided, since the lowest states are too close to rank with confidence. Only some starts reach its moments, and DFT often gives such a metal moments that the real one lacks, so this one's may not be real."]}, "run_times": {"this_property": ["Our DFT code, r²SCAN single point with Bader charges (8 atoms, 1,568 k-points, spin-polarised): 19 s on 16 vCPUs (AMD EPYC)."]}}